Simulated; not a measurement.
{"formula": "Zr3Ir5", "space_group": "Cmmm", "property": "optical response and colour of a metal", "method": {"name": "r²SCAN", "program": "dft", "known_error": "In our tests on 21 metals, its reflectance near 633 nm missed the measured one by 4 percentage points in the median, but by 19 to 28 in copper, TiN and AuAl₂, and in an earlier test by 38 in VN."}, "notes": ["The spectrum is that of independent particles, without local fields or spin–orbit coupling. The free electrons' damping isn't calculated, but taken as 0.1 eV. The transitions between bands are smeared by 0.1 eV, and their lifetimes, which would smooth peaks and dips, are left out.", "A reflectance is a flat surface's at normal incidence, and the colour is that of its mirror reflection in daylight. They and ε are means over polarisations. The film is free-standing and has that mean ε, and the sunlight is AM1.5G. The sphere is far smaller than the wavelength, and a value for a range is a mean over photon energy.", "The lowest plasmon is taken as the first energy at which ε₁ rises through zero with an ε₂ under 2, or under 5 if that zero is sharp. The strongest peak of energy loss can lie far higher. Over 8 eV ε₁ often grazes zero, so the plasmon can be many eV wide, and another zero could have counted. Its energy hasn't been tested against measurement."], "structure": {"cell": {"a": 7.512, "b": 8.376, "c": 4.238}, "sites": [["Zr", "2a", 0, 0, 0], ["Zr", "4j", 0, 0.2886, 0.5], ["Ir", "2b", 0.5, 0, 0], ["Ir", "4e", 0.25, 0.25, 0], ["Ir", "4h", 0.2242, 0, 0.5]], "relaxed_in": "r²SCAN", "starting_structure": "a calculated one from the Alexandria database"}, "values": {"unscreened_plasma_energy_of_free_electrons_eV": 3.99, "least_unscreened_plasma_energy_over_polarisations_eV": 3.8, "polarisation_of_plasmon_and_onset": "along b", "lowest_plasmon_eV": 13.29, "interband_onset_eV": null, "reflectance_percent": {"450 nm": 52, "550 nm": 54, "633 nm": 55, "650 nm": 55}, "permittivity_at_633_nm": {"ε1": 7.6, "ε2": 27}, "interband_ε2": {"0.5 eV": 50, "0.75 eV": 38, "1 eV": 31, "1.25 eV": 35, "1.5 eV": 30, "2 eV": 26, "3 eV": 23, "5 eV": 17}, "colour_CIELAB": {"L*": 78, "a*": 0, "b*": 2, "C*": 2}, "sunlight_absorbed_by_an_opaque_piece_percent": 43, "daylight_through_a_10_nm_film_percent": 17, "width_of_hyperbolic_range_eV": 0.0, "absorption_of_a_small_sphere_in_water_um2_per_um3": {"400 to 700 nm": 9.5, "700 to 1350 nm": 4.1}, "mean_interband_ε2_from_800_to_2500_nm": 36}, "ground_state": {"method": "r²SCAN", "program": "dft", "energy_above_hull_meV_per_atom": 37, "magnetic_order": "none"}, "notes_on_the_results": {"notes": ["The free electrons' plasma energy is 3.99 eV (3.8 along a, 4.3 along b and 3.9 along c). The plasmon is given for light polarised along b, where the crystal conducts best. That polarisation's ε₁ first rises through zero at 1.16 eV, but with an ε₂ of 23 that is too damped to count as a plasmon. The lowest zero that is sharp, or has little loss, is the plasmon at 13.29 eV.", "For light polarised along b, the ε₂ of the transitions between bands is already over 1 at 0.3 eV, the lowest energy that is looked at, so no onset is given. A clear window, in which it stays under 1 just above the plasmon, is looked for only where the plasmon lies under 5 eV.", "At 633 nm, depending on the polarisation, it reflects 59% along a, 50% along b and 55% along c, a contrast of 9 points.", "The absorption of a small sphere of it in water has no strong, clear peak between 0.5 and 5 eV, but rises to 31 μm² per μm³ by 5 eV. The sphere's plasmon needs ε₁ near −3.5 and a small ε₂.", "From 3.16 eV to 4.75 eV, ε₁ is negative for one polarisation and positive for another, and that is the widest of several such stretches. But to count as hyperbolic it has to be larger in size than ε₂ in both, and no such range is 0.05 eV wide. Within that stretch it comes nearest at 3.48 eV, where ε is 6.5 + 21i along a, 3.1 + 22i along b and −5.8 + 21i along c."]}, "run_times": {"this_property": ["r²SCAN single point with independent-particle optics (8 atoms, 448 k-points, 112-point k-mesh for the optics, 144 bands, k·p interpolation between the k-points): 47 s on 4 vCPUs (AMD EPYC)."]}}